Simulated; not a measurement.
{"formula": "WPt2Ag", "space_group": "P4/mmm", "property": "relaxed structure and formation energy", "method": {"name": "r²SCAN", "program": "our DFT code", "known_error": "On alloys and other crystals with few anions or none in our tests, it missed measured formation enthalpies by 0.05 eV per atom and volumes by 1.5% on average. Its competing phases and elements may have used any of our builds. Put on one zero, their energies agreed within 0.13 meV per atom in nine of ten, but about one magnetic run in fifty ended in another state."}, "notes": ["A learned potential took the relaxation's first steps, and DFT finished it. No distortion of lower symmetry was looked for, except any that an order of spins or orbitals brings, so the crystal may be unstable against one.", "The values with spin–orbit coupling rest on a further run, with no atom moved. All the others leave it out. In our tests on six compounds, our DFT code and VASP differed by 0.01 eV per atom on average in the coupling's effect on the formation energy.", "The hull is built from a list of measured and predicted phases of these elements, in the same method. Most of those were relaxed by a learned potential and then loosely by DFT, which in a few left the potential's cell as it was.", "In our tests the cohesive energies of 22 transition metals missed by 0.4 eV per atom on average, and a compound carries its elements' errors in proportion.", "The states at the Fermi level are averaged over about 0.1 eV.", "The formation energy is relative to bcc W, fcc Pt and fcc Ag.", "Our list of phases has no other structure of this formula, so none was compared."], "structure": {"cell": {"a": 2.813, "c": 7.968}, "sites": [["W", "1a", 0, 0, 0], ["Pt", "2h", 0.5, 0.5, 0.2326], ["Ag", "1b", 0, 0, 0.5]], "relaxed_in": "r²SCAN", "before_relaxation": {"source": "a calculated one from the Alexandria database", "space_group": "P4/mmm", "cell": {"a": 2.839, "c": 8.021}, "sites": [["W", "1a", 0, 0, 0], ["Pt", "2h", 0.5, 0.5, 0.2319], ["Ag", "1b", 0, 0, 0.5]]}}, "values": {"formation_energy_eV_per_atom": -0.213, "energy_above_hull_meV_per_atom": 48, "cohesive_energy_eV_per_atom": 5.76, "band_gap_eV": 0.0, "states_at_fermi_level_per_eV_per_atom": 0.42, "unenhanced_sommerfeld_coefficient_mJ_per_K2_per_mol_of_atoms": 0.99, "density_g_per_cm3": 17.96, "volume_Å3_per_atom": 15.76, "magnetic_order": "none", "formation_energy_with_spin_orbit_eV_per_atom": -0.192, "band_gap_with_spin_orbit_eV": 0.0, "states_at_fermi_level_with_spin_orbit_per_eV_per_atom": 0.43, "dimensions_of_bonding": 3, "is_polar": false, "nearest_neighbours_Å": {"W–Pt": 2.72, "Ag–Ag": 2.81}, "neighbours": {"W": "8 Pt at 2.72 Å and 4 W at 2.81 Å [cuboctahedron]", "Pt": "4 W at 2.72 Å, 4 Pt at 2.81 Å and 4 Ag at 2.91 Å [cuboctahedron]", "Ag": "4 Ag at 2.81 Å and 8 Pt at 2.91 Å [cuboctahedron]"}, "shortest_distances_of_other_pairs_Å": {"W–Ag": 3.98}, "lowest_mixture_of_other_formulas": [{"formula": "WPt2", "space_group": "Immm", "share_of_atoms": 0.75, "formation_energy_eV_per_atom": -0.348, "structure_is_from": "the Materials Project"}, {"formula": "Ag", "share_of_atoms": 0.25}], "energy_above_that_mixture_meV_per_atom": 48}, "notes_on_the_results": {"notes": ["No lower state came from starting with parallel or opposed spins."]}, "run_times": {"relaxation_and_ground_state": ["The learned potential PET-MAD, first guess at the structure, which DFT may not use (4 atoms): 16 s on 4 vCPUs (AMD EPYC).", "Our DFT code, r²SCAN single point, 12 runs: from 6 s (4 atoms, 486 k-points, light settings) to 21 s (8 atoms, 400 k-points, spin-polarised, light settings) on 4 vCPUs (AMD EPYC), summing to 1.9 min.", "Our DFT code, r²SCAN relaxation (4 atoms, 588 k-points, 6 steps): 12 s on 4 vCPUs (AMD EPYC).", "Our DFT code, r²SCAN relaxation (4 atoms, 3,380 k-points, 4 steps): 11 s on 16 vCPUs (AMD EPYC).", "Our DFT code, r²SCAN single point with band energies (4 atoms, 726 k-points, bands at 313 k-points): 11 s on 4 vCPUs (AMD EPYC).", "Our DFT code, r²SCAN single point with density of states (4 atoms, 2,000 k-points): 16 s on 4 vCPUs (AMD EPYC).", "Our DFT code, r²SCAN+SOC single point with density of states (4 atoms, 2,000 k-points): 15 s on 16 vCPUs (AMD EPYC).", "Together these used 18 vCPU-minutes."]}}